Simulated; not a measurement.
{"formula": "SeF", "space_group": "P1", "property": "Bader charges", "method": {"name": "r²SCAN+rVV10, with Bader's analysis of the density", "program": "our DFT code", "known_error": "In our tests on over 100 crystals, our DFT code's and VASP's mean charges of an element differed by 0.01 e in the median, and by about 0.3 e at most, in perchlorates, where our DFT code's match a calculation with all the electrons."}, "notes": ["Sites are numbered by element in the order of the structure's list, and are given only where an element's atoms differ by 0.05 e or more.", "A Bader charge is not an oxidation state: in a salt it's usually smaller, and in an alloy it also counts how the atoms share the space.", "Our own script averages the atoms' charges, and gives any maximum of the density on a bond between two like atoms of a non-metal or metalloid to those atoms.", "The remaining notes are on the crystal's structure and ground state.", "The gap of a halide in r²SCAN+rVV10 is typically 25 to 35% too narrow, by our tests."], "caution": "The crystal's structure or ground state is in some doubt; see the notes after the results.", "structure": {"cell": {"a": 4.829, "b": 4.787, "c": 7.828, "alpha": 83.24, "beta": 105.32, "gamma": 105.54}, "sites": [["Se", "1a", 0, 0, 0], ["Se", "1a", 0.0265, 0.775, 0.4117], ["Se", "1a", 0.4498, 0.3636, 0.0474], ["Se", "1a", 0.6541, 0.2483, 0.8352], ["F", "1a", 0.1602, 0.5999, 0.6083], ["F", "1a", 0.2546, 0.6158, 0.3177], ["F", "1a", 0.3149, 0.0753, 0.4343], ["F", "1a", 0.8713, 0.9621, 0.5348]], "relaxed_in": "r²SCAN+rVV10", "starting_structure": "a calculated one from the Alexandria database"}, "values": {"mean_charges_e": {"Se": 0.63, "F": -0.63}, "charges_of_unlike_sites_e": {"Se1": 0.02, "Se2": 2.39, "Se3": 0.02, "Se4": 0.1, "F1": -0.61, "F2": -0.67, "F3": -0.6, "F4": -0.65}, "mean_basin_volumes_Å3": {"Se": 26.1, "F": 15.8}}, "ground_state": {"method": "r²SCAN+rVV10", "program": "our DFT code", "energy_above_hull_meV_per_atom": 50, "magnetic_order": "none"}, "notes_on_the_results": {"notes": ["The remaining notes are on the crystal's structure and ground state.", "The crystal's relaxation moved far from the starting structure.", "Another structure of this formula, one from Alexandria in space group P1 too but with its atoms arranged differently, lies 17 meV per atom below the crystal."]}, "run_times": {"this_property": ["Our DFT code, r²SCAN+rVV10 single point with Bader charges (8 atoms, 256 k-points): 24 s on 16 vCPUs (Intel Xeon)."]}}